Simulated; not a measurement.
{"film": "amorphous SiOₓ with x = 1.5", "guest": "Al", "method": "Plane-wave PAW DFT in our DFT code, at Γ, in fixed periodic cells with one added atom of the guest. Many starts were proposed by a learned potential, and r²SCAN found every structure here, with a cutoff of 330 eV, coarse grids and a held total spin. Energies are single points at those structures, with a free spin and the program's search for lower electronic states, in r²SCAN, r²SCAN+rVV10 and PBEsol at 570 eV, and in HSE06 and DD-PBE0 at 510 eV. (The cutoffs are smooth, and the program's warnings quote their upper ends, 10% higher.) Another method may prefer another site, spin or path than r²SCAN's. DD-PBE0 is PBE0 with 1/ε∞ of exact exchange, here 0.39. A full shell with a wide gap was tested for a magnetic state only in r²SCAN. There is no spin–orbit coupling, and no thermal or zero-point term. A cell's highest filled and lowest empty Kohn–Sham levels are given where they lie at the guest, shifted for its images, which can put them outside the gap.", "cells": "The film is modelled by 5 periodic cells, with no surface, which were chosen from 12 for a low energy and a wide gap. Each was built from chosen groups, with no dangling bond, by Wooten, Winer and Weaire's bond switching on our own rough springs, at a chosen 2.2 g/cm³, so its chemistry is assumed, and a deposited film has more defects. The learned potential PET-MAD-S 1.6 then relaxed each, with or without a brief anneal, and kept whichever of 60 or more local disturbances lowered it, and r²SCAN+rVV10 relaxed it to zero stress. This record uses 2 of them.", "check_against_measurements": "We found no measured energy of solution or charge level to check these against. Ten ions' bonds in silica, two silicate glasses and As₂Se₃ were a mean of 3.7% from those in X-ray absorption, and mostly too long, which missed our mark of 3%. The measured ions have compensating charges nearby, which these lack, and six are in a glass of another composition.", "known_errors": "Cells scatter by a median 0.14 eV, and in 10 trials another seed's first search moved the stablest energy by a mean of 0.15 eV (each about 6% of a typical one), and at worst by 0.65 eV. In cells four times as large, 9 energies at charge +1 moved by a mean of 0.02 eV (about 1%), 16 at +2 by 0.10 eV (2%), and 10 at higher charges by 0.25 eV (5%), and at worst by 0.53 eV. About a tenth of charged sites have a potential that is centred away from the guest, and can be further off. VASP's r²SCAN, at the same structures, differed from 21 energies of solution by a mean of 0.04 eV (1.5%). A search twice as hard found a site over 0.1 eV lower for 16 of 81 charges, and ended that much higher for 3. Real films have rarer and deeper sites, and other defects, than a few small cells do, and their density may differ.", "film_alone": {"atoms_in_a_cell": {"Si": 44, "O": 66}, "density_g_per_cm3": 2.22, "r²SCAN_permittivity_at_Γ_as_a_median_of_three_cells": {"static": 4.45, "optical": 2.58}, "gap_at_Γ_eV": {"r²SCAN": 3.25, "r²SCAN+rVV10": 3.2, "PBEsol": 2.83, "HSE06": 4.02, "DD-PBE0": 5.84}}, "definitions": "An energy of solution is that of moving one atom from its own crystal (fcc Al, relaxed in each semilocal method on a dense mesh), or from the vacuum, to the lowest site found in a cell. Any electrons go to or from the middle of that method's gap. A real contact sets another Fermi level, and each eV higher adds the charge × 1 eV, so a negative energy needn't mean that the metal dissolves. A charge is the whole cell's, and needn't be the guest's oxidation state. Its images are corrected by Kumagai and Oba's scheme. Charges from 0 to +3 were tried. A learned potential relaxed over 100 starts in a cell, in its voids and its bonds, and at each charge r²SCAN relaxed the lowest few and some others. The guest replaces no atom, so a slow reaction with the film could end lower. A charge has values only if r²SCAN leaves no loose electron, hole or spin in the film in at least half of the cells, though the film's own bonds may take up or give a pair of electrons. A level under 0 or over the gap lies in a band. Two of the film's atoms count as bonded up to 0.33 Å over their covalent radii's sum, unless both are Si, Ge, B or P and they share two or more N, O or C neighbours. A bond is listed as broken or made only if their distance also changes by over 0.5 Å, and a metal's contacts with metals, Si or Ge aren't listed.", "stablest_charge_at_mid-gap": {"r²SCAN": "0", "r²SCAN+rVV10": "0", "PBEsol": "0", "HSE06": "0", "DD-PBE0": "0"}, "its_mean_energy_of_solution_eV": {"from_its_crystal": {"r²SCAN": 1.35, "r²SCAN+rVV10": 1.26, "PBEsol": 1.58}, "from_the_free_atom": {"r²SCAN": -2.24, "r²SCAN+rVV10": -2.48, "PBEsol": -2.23, "HSE06": -1.84, "DD-PBE0": -1.87}}, "references'_moments_μB": {"the_free_atom": 1.0}, "mean_charge_levels_over_the_valence_edge_eV": {"r²SCAN": {"+3/+1": -0.39, "+1/0": 1.31}, "r²SCAN+rVV10": {"+3/+1": -0.39, "+1/0": 1.3}, "PBEsol": {"+3/+1": -0.44, "+1/0": 1.29}, "HSE06": {"+3/+1": 0.07, "+1/0": 1.85}, "DD-PBE0": {"+3/+1": 1.01, "+1/0": 2.78}}, "methods_agree_on": {"the_stablest_charge": true, "the_sign_from_its_crystal": true, "the_sign_from_the_free_atom": true}, "by_charge": {"0": {"mean_from_its_crystal_eV": {"r²SCAN": 1.35, "r²SCAN+rVV10": 1.26, "PBEsol": 1.58}, "mean_from_the_free_atom_eV": {"r²SCAN": -2.24, "r²SCAN+rVV10": -2.48, "PBEsol": -2.23, "HSE06": -1.84, "DD-PBE0": -1.87}, "r²SCAN_lowest_sites": {"cell 1": {"film's_bonds_changed": {"broken": {"Si–O": 2}}, "neighbours_Å": "O 1.72, O 1.74, O 1.92, Si 2.51", "cell's_moment_μB": 1.0, "guest's_Hirshfeld_moment_μB": 0.01, "highest_filled_level": {"over_the_film's_valence_edge_eV": 0.7, "share_on_the_guest": 0.01}, "lowest_empty_level": {"over_the_film's_valence_edge_eV": 2.28, "share_on_the_guest": 0.01}, "atoms_within_3.6_Å_of_the_guest_xyz": "O 0.48 1.58 0.48; O -0.69 -0.94 1.29; O -1.71 0.43 -0.77; Si 1.45 -0.88 -1.86; Si 1.26 2.64 -0.44; Si -3.05 0.06 0.31; Si -0.76 -0.94 2.89; O -0.48 -3.02 -0.70; Si -2.03 1.40 -2.14; O 0.98 2.51 -2.05; Si 1.06 -3.03 -1.23; O 0.76 -0.76 3.43"}, "cell 2": {"from_its_crystal_eV": 1.2, "film's_bonds_changed": {"broken": {"Si–O": 2}}, "neighbours_Å": "O 1.70, O 1.72, O 1.97, Si 2.45", "cell's_moment_μB": 1.0, "guest's_Hirshfeld_moment_μB": 0.02, "highest_filled_level": {"over_the_film's_valence_edge_eV": 0.11, "share_on_the_guest": 0.01}, "lowest_empty_level": {"over_the_film's_valence_edge_eV": 1.9, "share_on_the_guest": 0.02}}}}, "+1": {"mean_from_its_crystal_eV": {"r²SCAN": 1.66, "r²SCAN+rVV10": 1.56, "PBEsol": 1.7}, "mean_from_the_free_atom_eV": {"r²SCAN": -1.92, "r²SCAN+rVV10": -2.18, "PBEsol": -2.11, "HSE06": -1.68, "DD-PBE0": -1.73}, "r²SCAN_lowest_sites": {"cell 1": {"charge_correction_in_that_eV": 0.34, "film's_bonds_changed": {"broken": {"Si–O": 2}}, "neighbours_Å": "O 1.70, O 1.71, O 1.89, O 1.90", "cell's_moment_μB": 0, "lowest_empty_level": {"over_the_film's_valence_edge_eV": 2.12, "share_on_the_guest": 0.0}, "atoms_within_3.6_Å_of_the_guest_xyz": "O -1.36 0.45 0.93; O 0.95 1.30 -0.59; O -0.53 -1.11 -1.44; O 1.02 -1.35 0.87; O 1.42 0.46 2.59; Si -1.80 1.66 1.91; Si 0.62 -2.32 -1.97; O -1.95 0.90 -2.27; Si 1.63 -2.73 0.01; Si 1.74 -1.11 2.44; Si 1.32 2.88 -0.47; Si -1.61 -0.61 -2.76; O 1.74 -1.40 -2.66"}, "cell 2": {"from_its_crystal_eV": 1.84, "charge_correction_in_that_eV": 0.35, "film's_bonds_changed": {"broken": {"Si–O": 1}}, "neighbours_Å": "O 1.68, O 1.89, O 2.00, Si 2.38", "cell's_moment_μB": 0, "atoms_within_3.6_Å_of_the_guest_xyz": "O 0.91 1.40 0.21; O 0.41 -0.59 -1.75; O 1.07 -1.67 0.30; Si -2.31 -0.21 0.51; Si 1.65 -1.66 -1.27; Si 1.08 2.25 1.58; Si -0.78 -0.07 -2.93; Si 0.46 -2.57 1.64; Si -1.75 -2.06 1.75; O -0.18 2.03 2.58; Si -2.88 -0.09 -1.75; O 3.08 -0.98 -1.32; O -0.38 1.45 -3.25"}}}, "+2": {"mean_from_its_crystal_eV": {"r²SCAN": 3.7, "r²SCAN+rVV10": 3.57, "PBEsol": 3.69}, "mean_from_the_free_atom_eV": {"r²SCAN": 0.11, "r²SCAN+rVV10": -0.17, "PBEsol": -0.12, "HSE06": 0.39, "DD-PBE0": 0.3}, "r²SCAN_lowest_sites": {"cell 1": {"charge_correction_in_that_eV": 1.44, "film's_bonds_changed": {"broken": {"Si–O": 1}}, "neighbours_Å": "O 1.68, O 1.84, O 1.85, O 1.85", "cell's_moment_μB": 1.0, "guest's_Hirshfeld_moment_μB": 0.01, "highest_filled_level": {"over_the_film's_valence_edge_eV": -0.6, "share_on_the_guest": 0.01}, "atoms_within_3.6_Å_of_the_guest_xyz": "O 0.19 -0.66 -1.53; O 0.54 -1.30 1.18; O 0.91 1.46 0.68; O -1.73 0.63 -0.15; Si -2.72 -0.38 -1.29; Si 0.24 3.03 0.14; Si -1.95 2.37 -0.17; Si 1.97 -1.02 2.18; Si -0.08 -2.91 1.17; O -1.50 -2.75 0.48; Si 2.07 1.29 2.06; Si 0.71 -1.33 -2.93"}, "cell 2": {"from_its_crystal_eV": 3.79, "charge_correction_in_that_eV": 0.95, "film's_bonds_changed": {"broken": {"Si–O": 1}}, "neighbours_Å": "O 1.68, O 1.90, O 2.02, Si 2.38", "cell's_moment_μB": 1.0, "atoms_within_3.6_Å_of_the_guest_xyz": "O 0.90 1.40 0.23; O 0.41 -0.60 -1.75; O 1.08 -1.68 0.29; Si -2.31 -0.22 0.50; Si 1.65 -1.66 -1.27; Si 1.08 2.25 1.60; Si -0.78 -0.08 -2.93; Si 0.46 -2.58 1.63; Si -1.75 -2.06 1.75; O -0.19 2.06 2.60; Si -2.88 -0.11 -1.76; O 3.09 -1.00 -1.33; O -0.39 1.44 -3.25"}}}, "+3": {"mean_from_its_crystal_eV": {"r²SCAN": 5.68, "r²SCAN+rVV10": 5.53, "PBEsol": 5.4}, "mean_from_the_free_atom_eV": {"r²SCAN": 2.1, "r²SCAN+rVV10": 1.79, "PBEsol": 1.59, "HSE06": 2.21, "DD-PBE0": 2.1}, "r²SCAN_lowest_sites": {"cell 2": {"from_its_crystal_eV": 6.26, "charge_correction_in_that_eV": 3.02, "film's_bonds_changed": "none", "neighbours_Å": "O 1.86, O 1.87, O 1.90, O 1.92, O 2.02", "cell's_moment_μB": 0, "atoms_within_3.6_Å_of_the_guest_xyz": "O -1.43 0.45 1.10; O -0.64 0.66 -1.64; O 0.86 1.57 0.64; O 1.39 -0.43 -1.25; O -0.63 -1.70 0.89; Si 0.77 0.51 -2.63; Si -1.93 -0.98 1.77; O 2.91 0.01 0.72; Si -2.29 1.89 0.59; Si 2.82 -1.01 -0.53; Si -0.25 3.00 0.71; Si -2.31 1.28 -1.68; Si 2.51 1.53 1.13; O 2.52 -2.48 -0.02"}}}}, "doubts": ["Some of these results are doubtful; see the notes after them."], "notes_on_the_results": {"doubts": ["No lower charge than the stablest was tried.", "At charge +2 in cell 2, in r²SCAN, r²SCAN+rVV10, PBEsol, HSE06 and DD-PBE0, a hole lies in the film, or in a new bond between its anions."]}, "run_times": ["the guest's starting places, by geometry alone, 2 runs: 8 to 9 s each on 4 vCPUs (AMD EPYC).", "relaxations with a learned potential, and not DFT, 16 runs (111 atoms): 6 to 21 s each on one shared H100.", "relaxations at each charge, in r²SCAN at the searches' cutoff, in our DFT code, 2 runs (111 atoms): 1,353 to 1,648 s each on 8 vCPUs (AMD EPYC).", "single points in r²SCAN, then r²SCAN+rVV10, then PBEsol, with the search for lower states, in our DFT code, 10 runs (110 to 111 atoms): 56 to 447 s each on 8 vCPUs (AMD EPYC, Intel Xeon).", "single points in HSE06, then DD-PBE0, with the search for lower states, in our DFT code, 10 runs (110 to 111 atoms): 13 to 34 s each on one H200.", "relaxations of the film with the guest taken out, in r²SCAN at the searches' cutoff, in our DFT code, 2 runs (110 atoms): 373 to 505 s each on 4 vCPUs (AMD EPYC, Intel Xeon).", "single points in r²SCAN, with the search for lower states, in our DFT code (110 atoms): 60 s on 8 vCPUs (AMD EPYC).", "relaxations at each charge, in r²SCAN at the searches' cutoff, in our DFT code (111 atoms): 1,024 s on 4 vCPUs (AMD EPYC).", "the free atom in r²SCAN, in our DFT code (1 atoms): 227 s on 8 vCPUs (AMD EPYC).", "the free atom in r²SCAN+rVV10, in our DFT code (1 atoms): 298 s on 8 vCPUs (AMD EPYC).", "the free atom in PBEsol, in our DFT code (1 atoms): 52 s on 8 vCPUs (AMD EPYC).", "the free atom in HSE06, in our DFT code (1 atoms): 107 s on 8 vCPUs (AMD EPYC).", "the free atom in DD-PBE0, in our DFT code (1 atoms): 124 s on 8 vCPUs (AMD EPYC).", "the guest's own crystal, relaxed in r²SCAN, in our DFT code (1 atoms): 9 s on 8 vCPUs (AMD EPYC).", "the guest's own crystal, relaxed in r²SCAN+rVV10, in our DFT code (1 atoms): 8 s on 8 vCPUs (AMD EPYC).", "the guest's own crystal, relaxed in PBEsol, in our DFT code (1 atoms): 6 s on 8 vCPUs (AMD EPYC)."]}